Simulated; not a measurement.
{"capacitor": "A film of wurtzite Al₀.₆₇Sc₀.₃₃N (0001), 8 cation planes thick, at the polar bulk's lattice, between Mo(110) electrodes, with In in place of all the outermost cations at the top face", "model": "It's a periodic stack at 0 K, which starts as one domain with abrupt, coherent interfaces, though the search may move their outermost anions. One slab of the electrode joins the film's top to the next image's bottom, which shorts the capacitor. The cell's area is 82.9 Å², each plane has 9 of the film's cations, and the electrodes are strained onto it. The alloy is one ordered arrangement, with the same composition in every layer, and its rarer cations in zigzag chains of neighbours across the film, so its gap can differ from a random alloy's. Unless a change is named, the film starts stoichiometric, in whole bilayers. Polarisation is counted from the flat, layered form's, so it points to the metal-polar face.", "method": "Plane-wave PAW DFT in VASP 6.6.1 at 520 eV, with 3 irreducible k-points, Gaussian smearing of 0.15 eV and no spin. For each face the learned potential PET-MAD proposed structures, from a basin-hopping search of the registry and the outermost atoms' places, at one orientation of the electrode. Where it found several low ones, they were ranked by three DFT steps each, in a film of 6 cation planes whose middle was held as in the bulk. The whole stack's atoms and its third cell vector were then relaxed in r²SCAN+rVV10, with PET-MAD proposing the steps. Every other method is a single point on that structure. A barrier is the distance from the Fermi level to the film's band edge, extrapolated to its outermost cations along the straight line of the electrostatic potential at its middle's atoms, whose slope is the field. In a polar (001) fluorite that line is fitted with a tail from each face, which falls to 31% a plane, so its field is the one that the middle would have without the faces' distortions. r²SCAN+rVV10's edges are those of a crystal that repeats the film's middle, on a Γ-centred mesh and without spin–orbit coupling. Each other method's edges are those, moved by its difference from r²SCAN+rVV10 in the bulk. r²SCAN+rVV10, PBEsol, LDA and RPBE, whose gaps are too small, are each self-consistent in the whole stack. The values with HSE06's edges keep r²SCAN+rVV10's potential and Fermi level in the stack. The polarisation is the Berry phase of the crystal that repeats the middle, and the displacement field adds the electrons' response to the film's field, by PBEsol's optical permittivity. A layer's offset is null where it lacks a fifth or more of the bulk's anions. A contact is a pair within 1.2 times the sum of its covalent radii, and isn't a bond where anions lie between two metals.", "known_errors": "These ideal interfaces miss our marks against measured ones, which are rough, oxidised and full of defects. Our 52 barriers with HSE06's edges are a mean of 0.6 eV (28%) off, counting three that we couldn't calculate as wholly wrong, and their changes between electrodes 0.47 eV (94%), with 71% of signs right. In GaN the Fermi level always came out too near the valence band, by up to 1.2 eV. In our own tests, HSE06 in the whole stack differed from its edges alone by a mean of 0.15 eV, and by up to 0.7 (25%). An electrode twice as thick moved two stacks' barriers by up to 0.07 eV (3%), and Quantum ESPRESSO matched VASP's PBEsol barriers to a mean of 0.01 eV (under 1%). The barriers' changes on switching also miss our mark. Eight are a mean of 0.7 eV (130%) from measured ones, which is worse than guessing no change. SrRuO₃'s screening length on BaTiO₃ is 2.1 and 3.4 times two measured ones. An electrode twice as thick moved two stacks' changes by 0.05 eV (14 and 10%). The four built-in voltages that we checked against measurements were a mean of 1.3 V (about 190%) off, and two had the wrong sign. These energies have no measured values to be checked against. Faces of nearly the same energy can have very different barriers, and the search can miss a lower one. Between HfO₂, Hf₀.₅Zr₀.₅O₂ and ZrO₂ on one electrode, beyond the usual shift between those films, 30% of the barriers differed by over 0.25 eV (14% of their mean), and the worst by 2.5 eV, which can reverse the change on switching. So such a difference may come from the face that was found, and not from the film or electrode.", "doubts": ["Some of these results are doubtful; see the notes after them."], "the_film's_bulk": {"lattice": "stress-free", "atoms_in_its_cell": 12, "that_cell's_r²SCAN+rVV10_edges_A": [5.636, 5.657, 4.96], "angles_deg": [90.0, 90.0, 119.9], "gaps_eV": {"r²SCAN+rVV10": 3.28, "PBEsol": 2.8, "LDA": 2.75, "RPBE": 2.94, "TASK": 3.93, "HSE06": 4.2}, "the_polar_phase's_r²SCAN+rVV10_polarisation_across_the_film_uC_per_cm2": 106.3, "its_PBEsol_optical_permittivity": 5.7}, "the_electrodes": {"crystal": "bcc Mo", "face": "Mo(110)", "r²SCAN+rVV10_bulk_a_b_c_A": [3.14, 3.14, 3.14], "principal_strains_to_fit_the_film_percent": [3.6, -4.3], "atomic_planes": 5, "atoms_in_its_first_plane": {"Mo": 12}}, "on_switching": {"about": "Each polarity has its own lowest interfaces, so these include any change in their bonding or registry, which a real electrode may not follow. The effective screening length is ε₀ times the barrier's change over the displacement field's, and is negative where that bonding outweighs the imperfect screening.", "the_bottom_electrode": {"electron_barrier_with_the_polarisation_pointing_away_less_towards_it_eV": {"the_methods_agree_in_sign": "yes", "PBEsol_on_a_finer_k-mesh": -0.43}}, "the_top_electrode": {"electron_barrier_with_the_polarisation_pointing_away_less_towards_it_eV": {"the_methods_agree_in_sign": "yes", "PBEsol_on_a_finer_k-mesh": 0.33}}, "built-in_voltage_as_the_top's_electron_barrier_less_the_bottom's_interpolated_to_no_displacement_field_V": {"r²SCAN+rVV10": 0.17, "PBEsol": 0.15, "LDA": 0.15, "RPBE": 0.14, "the_methods_agree_in_sign": "yes"}, "mean_of_the_two_electron_barriers_upwards_less_downwards_eV": {"r²SCAN+rVV10": -0.43, "PBEsol": -0.38, "LDA": -0.38, "RPBE": -0.4, "the_methods_agree_in_sign": "yes"}, "energy_polarised_upwards_less_downwards_J_per_m2": {"r²SCAN+rVV10": -0.73, "PBEsol": -0.46, "LDA": -0.52, "RPBE": -0.41, "the_methods_agree_in_sign": "yes", "PBEsol_on_a_finer_k-mesh": -0.44}, "r²SCAN+rVV10_voltage_on_the_top_electrode_that_would_make_both_equally_stable_to_first_order_V": 0.35}, "what_the_change_does": {"about": "These are against the same capacitor with no change. The changed face was searched afresh, so they include any change in its reconstruction or registry, which can outweigh a small change's own effect.", "without_the_change": "It stays polar, with 103% of the bulk's polarisation across its middle.", "polarised_upwards": {"outcome": "It stays polar, with 100% of the bulk's polarisation across its middle.", "shift_of_the_top's_electron_barrier_eV": {"the_methods_agree_in_sign": "yes"}}, "polarised_downwards": {"outcome": "It stays polar, with 98% of the bulk's polarisation across its middle.", "shift_of_the_top's_electron_barrier_eV": {"the_methods_agree_in_sign": "yes"}}}, "polarised_upwards": {"outcome": "It stays polar, with 100% of the bulk's polarisation across its middle.", "between_the_outermost_cation_planes_A": 17.83, "barriers_at_the_bottom_and_top_eV": {"HSE06's edges on r²SCAN+rVV10's line-up": {"for_electrons": [1.22, 1.45], "for_holes": [2.94, 2.71]}, "r²SCAN+rVV10": {"for_electrons": [0.88, 1.11], "for_holes": [2.36, 2.14]}, "PBEsol": {"for_electrons": [0.65, 0.86], "for_holes": [2.1, 1.89]}, "LDA": {"for_electrons": [0.62, 0.81], "for_holes": [2.08, 1.9]}, "RPBE": {"for_electrons": [0.75, 0.95], "for_holes": [2.15, 1.95]}, "PBEsol_on_a_finer_k-mesh": {"for_electrons": [0.66, 0.86], "for_holes": [2.09, 1.9]}}, "r²SCAN+rVV10_in_the_middle": {"upward_polarisation_of_its_structure_at_no_field_uC_per_cm2": 106.2, "upward_displacement_field_uC_per_cm2": 106.9, "strain_across_the_film_percent": 0.2}, "r²SCAN+rVV10_cation_planes_from_the_bottom": {"height_A": [0.0, 2.47, 4.95, 7.44, 9.93, 12.4, 14.86, 17.83], "cations'_offset_above_their_layer's_anions_A": [0.53, 0.5, 0.51, 0.51, 0.51, 0.5, 0.5, 0.09], "that_offset_in_the_bulk_A": [0.5, 0.5, 0.5, 0.5, 0.5, 0.5, 0.5, 0.5], "states_at_the_Fermi_level_per_eV_and_cation": [0.043, 0.0047, 0.00063, 0.00011, 0.00019, 0.0012, 0.0075, 0.083], "cations'_mean_Bader_charge_e": [2.18, 2.23, 2.23, 2.22, 2.22, 2.22, 2.21, 0.82]}, "r²SCAN+rVV10_interfaces": {"bottom": {"outermost_cations_to_the_electrode's_first_plane_A": 2.55, "that_plane's_buckling_A": 0.28, "outermost_non-metals'_heights_beyond_those_cations_A": {"N": [0.17, 0.19, 0.3, 0.43, 0.64, 0.68, 0.69, 0.83, 0.86]}, "contacts_from_the_film_to_the_electrode": [{"pair": "N–Mo", "per_nm2": 19.3, "shortest_and_mean_A": [2.07, 2.33]}, {"pair": "Al–Mo", "per_nm2": 13.3, "shortest_and_mean_A": [2.67, 2.92]}, {"pair": "Sc–Mo", "per_nm2": 15.7, "shortest_and_mean_A": [2.74, 3.28]}], "Bader_charge_of_the_electrode's_nearer_half_e_per_nm2": 3.29, "outermost_non-metals'_mean_Bader_charges_e": {"N": -2.02}, "search": "PET-MAD relaxed 192 structures, and DFT tried 4. In J/m² over the chosen one they had 0.00, 0.31, 0.23, 0.30 in r²SCAN+rVV10, roughly, and 0.00, 0.25, 0.29, 0.30 on PET-MAD."}, "top": {"outermost_cations_to_the_electrode's_first_plane_A": 2.84, "that_plane's_buckling_A": 0.35, "outermost_non-metals'_heights_beyond_those_cations_A": {"N": [-1.01, -0.98, -0.97, -0.96, -0.96, -0.84, 1.6, 1.66, 1.67]}, "contacts_from_the_film_to_the_electrode": [{"pair": "N–Mo", "per_nm2": 10.9, "shortest_and_mean_A": [2.01, 2.06]}, {"pair": "In–Mo", "per_nm2": 19.3, "shortest_and_mean_A": [2.8, 3.09]}], "the_film_is_reconstructed_here": "Its atoms under the outermost cations lie up to 0.5 Å from the bulk's sites.", "this_face_has_reacted": "The electrode took 3 of the film's N in each cell, against 9 of its cations in a plane.", "Bader_charge_of_the_electrode's_nearer_half_e_per_nm2": 3.16, "outermost_non-metals'_mean_Bader_charges_e": {"N": -1.56}, "search": "PET-MAD relaxed 192 structures, and DFT tried 4. In J/m² over the chosen one they had 0.10, 0.00, 0.00, 0.08 in r²SCAN+rVV10, roughly, and -0.02, -0.01, 0.00, 0.01 on PET-MAD."}}, "r²SCAN+rVV10_structure": {"formula": "Sc21N72Al42In9Mo60", "cell_A": [[5.636, 0.0, 0.0], [-2.818, 14.715, 0.0], [-1.613, 6.154, 32.087]], "only_these_atoms_are_printed": "those from 0.7 Å inside the outermost cations' planes to 3.7 Å outside", "atoms_x_y_z_A": "Mo -0.58 10.31 -2.71; Mo 4.42 0.40 -2.66; Mo 1.82 7.60 -2.63; Mo 3.85 5.16 -2.59; Mo 0.70 12.55 -2.58; Mo 0.03 2.66 -2.54; Mo 1.67 0.11 -2.52; Mo 0.77 5.28 -2.50; Mo 2.69 2.79 -2.49; Mo -1.11 7.84 -2.49; Mo -2.30 12.56 -2.45; Mo 2.26 9.90 -2.42; N -0.94 11.62 -0.86; N 4.39 1.85 -0.83; N 1.87 12.91 -0.69; N 1.52 3.00 -0.68; N 1.68 6.64 -0.64; N -1.04 7.98 -0.43; N -0.94 4.92 -0.30; N 2.10 9.82 -0.19; N -0.85 14.66 -0.17; Sc 5.54 0.06 -0.08; Sc 0.00 9.75 -0.08; Sc 2.60 4.83 -0.04; Al 0.05 13.04 -0.01; Al 2.68 1.64 0.01; Al 2.91 11.48 0.03; Al 2.81 8.08 0.04; Al -0.19 3.24 0.05; Al -0.06 6.53 0.08; In -1.32 14.63 17.30; In 1.62 9.73 17.39; In 1.81 3.20 17.78; In 4.66 1.52 17.80; In 4.65 4.92 17.99; In 1.77 13.04 18.01; In -1.03 11.39 18.02; In -0.88 8.12 18.07; In 1.84 6.59 18.07; N 3.52 3.21 19.43; N 1.55 0.02 19.48; N 2.23 9.72 19.50; Mo 0.06 6.44 20.46; Mo 0.89 1.54 20.62; Mo 3.94 1.57 20.62; Mo 0.08 13.79 20.64; Mo 3.79 8.98 20.64; Mo 1.99 3.95 20.65; Mo 2.83 13.75 20.66; Mo 1.93 11.35 20.70; Mo 4.85 4.05 20.75; Mo 0.91 8.85 20.75; Mo 2.92 6.48 20.76; Mo -0.75 11.39 20.80"}}, "polarised_downwards": {"outcome": "It stays polar, with 98% of the bulk's polarisation across its middle.", "between_the_outermost_cation_planes_A": 17.64, "barriers_at_the_bottom_and_top_eV": {"HSE06's edges on r²SCAN+rVV10's line-up": {"for_electrons": [1.7, 1.82], "for_holes": [2.41, 2.29]}, "r²SCAN+rVV10": {"for_electrons": [1.36, 1.48], "for_holes": [1.83, 1.72]}, "PBEsol": {"for_electrons": [1.09, 1.18], "for_holes": [1.62, 1.53]}, "LDA": {"for_electrons": [1.04, 1.15], "for_holes": [1.62, 1.51]}, "RPBE": {"for_electrons": [1.2, 1.29], "for_holes": [1.65, 1.57]}, "PBEsol_on_a_finer_k-mesh": {"for_electrons": [1.09, 1.19], "for_holes": [1.62, 1.52]}}, "r²SCAN+rVV10_in_the_middle": {"upward_polarisation_of_its_structure_at_no_field_uC_per_cm2": -104.7, "upward_displacement_field_uC_per_cm2": -104.3, "strain_across_the_film_percent": -0.1}, "r²SCAN+rVV10_cation_planes_from_the_bottom": {"height_A": [0.0, 2.5, 4.98, 7.46, 9.94, 12.41, 14.88, 17.64], "cations'_offset_above_their_layer's_anions_A": [-0.53, -0.49, -0.5, -0.5, -0.5, -0.49, -0.48, -2.23], "that_offset_in_the_bulk_A": [-0.5, -0.5, -0.5, -0.5, -0.5, -0.5, -0.5, -0.5], "states_at_the_Fermi_level_per_eV_and_cation": [0.055, 0.012, 0.0016, 0.00034, 0.00034, 0.0028, 0.0092, 0.16], "cations'_mean_Bader_charge_e": [2.05, 2.23, 2.23, 2.23, 2.23, 2.23, 2.22, 0.59]}, "r²SCAN+rVV10_interfaces": {"bottom": {"outermost_cations_to_the_electrode's_first_plane_A": 2.58, "that_plane's_buckling_A": 0.52, "outermost_non-metals'_heights_beyond_those_cations_A": {"N": [-0.62, -0.61, -0.58, -0.56, -0.54, -0.54, -0.52, -0.47, -0.3]}, "contacts_from_the_film_to_the_electrode": [{"pair": "N–Mo", "per_nm2": 1.2, "shortest_and_mean_A": [2.55, 2.55]}, {"pair": "Al–Mo", "per_nm2": 15.7, "shortest_and_mean_A": [2.75, 2.93]}, {"pair": "Sc–Mo", "per_nm2": 15.7, "shortest_and_mean_A": [2.78, 3.43]}], "Bader_charge_of_the_electrode's_nearer_half_e_per_nm2": -3.13, "outermost_non-metals'_mean_Bader_charges_e": {"N": -2.21}, "search": "PET-MAD relaxed 192 structures, and DFT tried 4. In J/m² over the chosen one they had 0.00, 0.04, 0.25, 0.27 in r²SCAN+rVV10, roughly, and 0.00, 0.20, 0.25, 0.26 on PET-MAD."}, "top": {"outermost_cations_to_the_electrode's_first_plane_A": 3.25, "that_plane's_buckling_A": 0.65, "outermost_non-metals'_heights_beyond_those_cations_A": {"N": [1.61, 1.61, 1.97, 2.03, 2.1, 2.13, 2.15, 3.23, 3.24]}, "contacts_from_the_film_to_the_electrode": [{"pair": "N–Mo", "per_nm2": 37.4, "shortest_and_mean_A": [1.98, 2.06]}, {"pair": "In–Mo", "per_nm2": 10.9, "shortest_and_mean_A": [2.86, 3.34]}], "this_face_has_reacted": "The electrode took 9 of the film's N in each cell, against 9 of its cations in a plane.", "Bader_charge_of_the_electrode's_nearer_half_e_per_nm2": 10.34, "outermost_non-metals'_mean_Bader_charges_e": {"N": -1.26}, "search": "PET-MAD relaxed 192 structures, and DFT tried 4. In J/m² over the chosen one they had 0.00, 0.14, 0.13, 0.10 in r²SCAN+rVV10, roughly, and 0.00, 0.01, 0.02, 0.02 on PET-MAD."}}, "r²SCAN+rVV10_structure": {"formula": "In9N72Sc21Al42Mo60", "cell_A": [[5.636, 0.0, 0.0], [-2.818, 14.715, 0.0], [0.283, -1.21, 32.393]], "only_these_atoms_are_printed": "those from 0.7 Å inside the outermost cations' planes to 3.7 Å outside", "atoms_x_y_z_A": "Mo -1.50 9.78 -2.76; Mo 0.45 14.71 -2.70; Mo -0.53 4.86 -2.69; Mo 4.26 2.39 -2.65; Mo 0.34 7.26 -2.62; Mo 1.42 2.42 -2.61; Mo 3.14 7.42 -2.61; Mo -0.52 12.27 -2.54; Mo 2.30 12.12 -2.53; Mo 2.38 4.85 -2.53; Mo 1.23 9.74 -2.51; Mo -2.42 14.71 -2.24; Al -1.86 12.97 -0.06; Al 3.84 6.48 -0.05; Al 0.99 11.38 -0.02; Al 3.72 3.23 -0.02; Al 0.93 1.66 -0.01; Al 1.05 8.10 0.00; Sc -1.83 9.78 0.03; Sc 0.85 14.69 0.06; Sc 0.89 4.81 0.08; N -2.64 14.66 0.30; N 2.97 4.88 0.47; N 0.26 9.74 0.52; N -0.08 12.83 0.54; N 2.84 7.97 0.54; N -0.02 6.63 0.56; N 2.76 11.54 0.58; N 2.71 1.77 0.61; N -0.14 3.06 0.62; In -2.79 14.62 17.52; In -0.10 10.25 17.53; In 2.80 1.48 17.55; In -0.02 13.20 17.61; In 2.86 4.56 17.62; In 2.74 11.55 17.66; In 0.04 6.09 17.72; In 0.01 3.03 17.74; In 2.88 8.33 17.82; N 4.24 7.17 19.25; N 1.47 7.16 19.25; N 0.01 9.60 19.61; N 2.81 9.62 19.67; N 3.03 1.72 19.74; N 0.25 0.17 19.77; N -0.44 12.73 19.79; Mo 2.85 6.34 20.52; Mo 0.04 6.37 20.57; Mo -1.36 8.67 20.81; Mo 1.42 8.67 20.81; Mo 2.86 3.42 20.83; N 4.27 4.90 20.87; N 1.46 4.90 20.88; Mo 4.55 1.07 20.92; Mo -0.13 11.06 20.97; Mo -2.00 13.33 20.98; Mo 1.63 1.10 21.03; Mo 0.05 3.44 21.04; Mo 2.60 11.02 21.09; Mo 0.83 13.42 21.17"}}, "notes_on_the_results": {"doubts": ["With the film polarised upwards, the top face reacted in the search and isn't abrupt, as the electrode took 3 of the film's N in each cell, against 9 of its cations in a plane.", "With the film polarised downwards, the top face reacted in the search and isn't abrupt, as the electrode took 9 of the film's N in each cell, against 9 of its cations in a plane."]}, "run_times": ["r²SCAN+rVV10 relaxation of the film's bulk crystal in VASP (12 atoms): 1,844 s on 32 vCPUs (AMD EPYC).", "r²SCAN+rVV10, PBEsol, LDA, RPBE, TASK band edges of the film's bulk crystal in VASP (12 atoms): 82 s on 32 vCPUs (Intel Xeon).", "HSE06 band edges of the film's bulk crystal in VASP (12 atoms): 927 s on 32 vCPUs (AMD EPYC).", "r²SCAN+rVV10 Berry phases and PBEsol optical permittivity of the film's bulk crystal in VASP (12 atoms): 672 s on 32 vCPUs (AMD EPYC).", "r²SCAN+rVV10 relaxation of an electrode's bulk crystal in VASP (2 atoms): 164 s on 16 vCPUs (AMD EPYC).", "search for an interface's structure with the learned potential PET-MAD, 4 runs (132 atoms): 441 to 781 s each on 32 vCPUs (AMD EPYC, Intel Xeon).", "first relaxation of a capacitor with the learned potential PET-MAD, 18 runs (168 to 204 atoms): 15 to 37 s each on 8 vCPUs (AMD EPYC).", "r²SCAN+rVV10 relaxation of a capacitor in VASP, with steps from PET-MAD, 20 runs (168 to 204 atoms): 2,312 to 12,859 s each on 32 vCPUs (AMD EPYC, Intel Xeon).", "r²SCAN+rVV10 single point of a capacitor in VASP, with Bader charges by critic2, 3 runs (204 atoms): 1,691 to 3,330 s each on 32 vCPUs (AMD EPYC).", "PBEsol, LDA, RPBE single points of a capacitor in VASP, 3 runs (204 atoms): 2,003 to 2,816 s each on 32 vCPUs (AMD EPYC, Intel Xeon).", "PBEsol single point of a capacitor in VASP, 3 runs (204 atoms): 1,101 to 1,969 s each on 32 vCPUs (AMD EPYC, Intel Xeon).", "r²SCAN+rVV10 single point of a capacitor with spin in VASP, 3 runs (204 atoms): 2,960 to 5,862 s each on 32 vCPUs (AMD EPYC, Intel Xeon).", "single points of a capacitor in VASP, with no result, 2 runs: 4,412 to 4,670 s each on 32 vCPUs (AMD EPYC, Intel Xeon).", "r²SCAN+rVV10 band edges and Berry phase of a crystal that repeats the film's middle in VASP, 3 runs (12 atoms): 94 to 150 s each on 32 vCPUs (AMD EPYC, Intel Xeon).", "TASK single point of a capacitor in VASP (204 atoms): 3,376 s on 32 vCPUs (AMD EPYC)."]}